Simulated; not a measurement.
{"formula": "La2ScMg3", "space_group": "P4/mmm", "property": "orbital make-up of the electronic states", "method": {"name": "r²SCAN, with Löwdin's projections of the states", "program": "our DFT code", "known_error": "In our tests on 61 crystals, our DFT code and VASP agreed within 0.05 eV on a centre and 1 point on a share nine times in ten, but another choice of orbitals often changes a share by 10 to 60% of itself, and typically moves a centre by 0.1 eV, or by 0.3 for an early metal's d and 0.7 for a metal's p."}, "notes": ["Our DFT code projects the states on free atoms' orbitals, made orthogonal by Löwdin's method, and our own script averages over energy, so counts and shares are approximate.", "A shell's centre is the mean energy of the middle 80% of its filled states, over all its element's atoms, and its marks are the means around their 10% and 90% points. Its count includes its share of the bonds, so a formally empty shell has one too.", "Energies are from the Fermi level, and states are counted down to −12 eV, or −17 for La 5d and Sc 3d. A shell may have gaps between its marks, so its centre is a mean and needn't be a level. Weight in a distant band can pull a mark far out, and the centre too.", "Densities of states are of both spins, and are converged to about 5%, except beside narrow peaks and in dips. Those at the Fermi level are averaged over about 0.1 eV, so beside a steep edge they take in its tail.", "The rest of the states lies in shells that aren't named, such as most elements' outer s, or in no orbital, as between the atoms. Most metals' empty p shells aren't projected on, so their neighbours' counts and shares take in part of that weight.", "The d shells of La and Sc are wide enough to take in part of the neighbours' states, so their weight in the filled states and at the Fermi level can be too high.", "The f shell of La is empty in the free atom, so its count is mixed in from other states, and its weight in the filled states and at the Fermi level depends much on the projection."], "caution": "The crystal's structure or ground state is in some doubt; see the notes after the results.", "values": {"filled_shells": {"La 5d": {"electrons_per_atom": 2.8, "centre_eV": -1.08, "lower_mark_eV": -2.7, "upper_mark_eV": -0.2}, "La 4f": {"electrons_per_atom": 0.1, "centre_eV": -0.63, "lower_mark_eV": -1.8, "upper_mark_eV": -0.1}, "Sc 3d": {"electrons_per_atom": 2.0, "centre_eV": -0.88, "lower_mark_eV": -2.5, "upper_mark_eV": -0.2}}, "states_at_the_fermi_level_per_eV_per_atom": 0.89, "mean_states_per_eV_per_atom_in_ranges_from_the_fermi_level": {"−1.5 to 0 eV": 0.91, "−0.3 to 0 eV": 1.07, "0 to 0.3 eV": 0.93, "0 to 1.5 eV": 1.12}, "shares_at_the_fermi_level_percent": {"La 5d": 52, "Sc 3d": 17, "La 4f": 5, "the rest": 26}, "states_at_the_fermi_level_per_eV_per_atom_of_its_element": {"La 5d": 1.4, "La 4f": 0.13, "Sc 3d": 0.91}}, "structure": {"cell": {"a": 3.671, "c": 12.726}, "sites": [["La", "2g", 0, 0, 0.3166], ["Sc", "1a", 0, 0, 0], ["Mg", "1d", 0.5, 0.5, 0.5], ["Mg", "2h", 0.5, 0.5, 0.1357]], "relaxed_in": "r²SCAN", "starting_structure": "a calculated one from the Alexandria database"}, "ground_state": {"method": "r²SCAN", "program": "our DFT code", "energy_above_hull_meV_per_atom": 45, "magnetic_order": "antiferromagnetic", "kind_of_order_is_decided_in_this_method": false}, "notes_on_the_results": {"notes": ["Within 1.5 eV of the Fermi level the density of states, per eV and atom and averaged over about 0.1 eV, is highest (1.59) at +1.35 eV. Within 1.5 eV of the Fermi level it is lowest (0.35) at the lower end of that range.", "The remaining notes are on the crystal's structure and ground state.", "The magnetic order is undecided, since the lowest states are too close to rank with confidence. DFT often gives a metal weak moments that the real one lacks, so this one's may not be real."]}, "run_times": {"this_property": ["Our DFT code, r²SCAN single point with density of states (12 atoms, 300 k-points, 972-point k-mesh for the density of states, spin-polarised): 47 s on 16 vCPUs (AMD EPYC)."]}}